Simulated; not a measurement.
{"property": "capture of carriers at a defect's level", "host": "diamond", "formula": "C", "space_group": "Fd-3m", "defect": "N on a site of C", "symbol": "N_C", "level": "(+1/0)", "series": ["Capture at the levels of N_C in diamond", "Capture at the (+1/0) level of N_C in diamond, alone and with a neighbouring defect", "Capture at the (+1/0) level of defects on a site of C in diamond", "Capture at the (+1/0) level of N on a group-IV site, in several hosts"], "method": "Every value is calculated by DFT, and not measured, in our plane-wave PAW DFT code. Each is under its method's name: the screened hybrid HSE06; DD-r²SCAN, which is r²SCAN with a share of 1/ε∞ = 0.173 of unscreened exact exchange; the middle-range hybrid HISS; or plain r²SCAN, whose gap is too narrow. The cell has 216 sites, on r²SCAN's lattice, with a shifted 2×2×2 k-mesh and smooth cutoffs centred on 480 eV (HSE06 and HISS) and 510 eV (DD-r²SCAN and r²SCAN). Each charge's start came from a search of many sites, shapes and spins in r²SCAN and HSE06, on an earlier build. HSE06 relaxed those starts. To find two states that a downhill path joins, one charge's structure is then given the other charge and relaxed. Each method relaxed both states at those spins, and followed each along the line through the minima, with closed shells kept unpolarised. Lower electronic states were searched for at both minima's structures, and not at the other points. The points take a looser SCF tolerance than the default, which moved a test's energy by under 0.2 meV. Where the carrier leaves its orbital on the defect, the difference of the two curves is extended as a straight line. Levels have Kumagai and Oba's correction (Phys. Rev. B 89, 195205), and count from that method's own band edges. Cross-sections follow Alkauskas, Yan and Van de Walle (Phys. Rev. B 90, 075202), on each method's anharmonic curves. All take HSE06's electron–phonon coupling with the bands within 26 meV of the edge, uncorrected for the cell's charge, and a point charge's Sommerfeld factor at HSE06's harmonic mean mass. That analysis is by our own code. There is no spin–orbit coupling, dispersion term, vibrational entropy or narrowing of the gap by vibrations.", "lab_check": {"result": "This kind missed most of the marks that were set before it was compared with measurements. Only its levels passed. The figures are HSE06's, mostly for Si, Ge and GaN, and no gate oxide or silicon nitride was checked.", "levels": "Passed in HSE06 and DD-r²SCAN, and missed in the other two. 55 of 57 were found, and missed by 0.13 eV on average (10% of the gap), and by up to 0.67. DD-r²SCAN's missed by 0.13, HISS's by 0.18 and r²SCAN's by 0.28. Differences within a host missed by 0.14 eV, which is 90% of their mean size, though those over 0.2 eV had the right sign in 93% of pairs. The only three in oxides (Ga₂O₃ and ZnO) were all about 0.4 eV too shallow (34 to 71% of their depth). HSE06's gaps of GaN and AlN are 8% too narrow, and the other hybrids' 5 to 16% too wide. Oxides' gaps may be further off.", "relaxation_energies": "Missed. 20 were too large by 0.17 eV on average (53% of the measured mean), as an offset and not a factor, and the other hybrids' were larger still. In GaN about 0.07 eV of that comes from how the measured ones are defined. Changes within a host were good to 28%, and those over 0.1 eV had the right sign in 96% of pairs. Ten phonon energies were 37% too low, largely as they leave out the ions beyond the cell.", "light": "Missed. All 16 energies were too low, by 0.45 eV on average (17%; DD-r²SCAN's missed by 12% and HISS's by 11%) and by up to 1.3 in ZnO, though changes over 0.2 eV within a host all had the right sign. Ten widths in GaN were within 11% on average, but their order was unreliable.", "cross_sections": "Missed badly. 30 of 44 got a value. The 16 that release under three times their relaxation energy were off by a median factor of 10, and by up to 10⁵. The other 14 were off by a median factor of about 6,000, and by up to 10¹⁰ or more, nearly all too low, as were all 7 at attractive centres.", "barriers": "Missed. The cross-sections' own had a value for only 11, which missed by 0.02 eV on average, or as much as their size. Of the 16 classical barriers on the curves, 8 were under 0.1 eV, and the rest were 0.12 to 2.3 eV. So a high barrier or a small cross-section here doesn't show that the real capture is slow."}, "known_error": "A random sample, of 69 levels of 25 defects, was repeated in HSE06 in a cell about twice as large, at one k-point. In gaps over 2 eV the levels moved by 0.3% of the gap on average, the relaxation energies by 1.5% of their mean and the barriers by 5% of theirs. In narrower gaps those were 1.3%, 7% and 27%, the last mostly in a few cases. Cross-sections typically moved under twofold, but at worst by over 10⁵ (in Ge). By the later, fuller set of those repeats, about one in nine distances between the minima, and one in seven Huang–Rhys factors, moved by 10% or more. Searching 26 crossings in all coordinates changed their barriers by about 20% of their mean, and lowered 5 by over 0.1 eV. In a small cell, VASP's HSE06 repeated 172 sums of the two relaxation energies to 0.3% of their mean in the wider gaps, and to 0.5% in the narrower. In one more it ended in another electronic state, and was 55% higher. A barrier that rests on an extended curve is rough. Searching 61 defects again, with three times the random moves, found a lower state at 7 of their 183 stable charges (4%).", "definitions": "Q is the mass-weighted distance along the straight line from the higher charge's minimum (x = 0) to the lower's (x = 1). A charge's relaxation energy is its energy at the other's structure above its own minimum. Its phonon energy is from the cell's curvature along Q about that minimum, and its Huang–Rhys factor counts the phonons in its relaxation. A barrier on the curves is the least classical energy at which the two states meet, with the carrier at its band's edge. Tunnelling or a crossing off the line can make a real activation energy far lower, and a repulsive centre's field adds to it. Marcus's is (released − λ)²/4λ, for the mean relaxation energy λ, where the two are within twofold. A capture is inverted if it releases more than the final charge's relaxation energy. Light's energies are vertical ones, between the level and that band's edge. They're given where they lie in the gap and both charges keep the carrier on the defect, and don't show that it glows. A width is at half height, for a Gaussian. It takes one vibration along the line for all those in the cell, and so is narrower than they would give wherever soft and stiff ones both take part. A cross-section is for direct capture by many phonons alone, into one final structure, and is the coefficient over √(3kT/m), with the density-of-states mass. It leaves out capture through excited or hydrogen-like states, other vibrations, Auger capture and light, so a real one can be far larger. The carrier is taken to be in its band, though many oxides trap holes by themselves. A host's atom between the sites, with an empty site beside it, has sometimes just swung aside by about 1 Å, with its bonds whole. A small v is a vacancy.", "notes_with_values_in_HSE06_unless_they_name_another_method": ["Some of these results are doubtful; see the notes after them."], "band_gap_eV": {"HSE06": 5.3, "DD-r²SCAN": 5.59, "HISS": 6.02, "r²SCAN": 4.36}, "level_above_valence_band_eV": {"HSE06": 3.44, "DD-r²SCAN": 3.43, "HISS": 3.75, "r²SCAN": 2.81}, "distance_between_the_minima_u½Å": {"HSE06": 1.43, "DD-r²SCAN": 1.44, "HISS": 1.49, "r²SCAN": 1.4}, "longest_move_of_an_atom_Å": {"HSE06": 0.25, "DD-r²SCAN": 0.25, "HISS": 0.26, "r²SCAN": 0.24}, "states": [{"charge": 1, "net_spin_μB": 0, "structure_in_HSE06": "One N lies on a 4-fold site of C, with 4 C at 1.55 Å.", "relaxation_energy_eV": {"HSE06": 1.36, "DD-r²SCAN": 1.36, "HISS": 1.52, "r²SCAN": 1.22}, "phonon_energy_meV": {"HSE06": 101, "DD-r²SCAN": 100, "HISS": 104, "r²SCAN": 96}, "Huang_Rhys_factor": {"HSE06": 13.0, "DD-r²SCAN": 14.0, "HISS": 15.0, "r²SCAN": 13.0}}, {"charge": 0, "net_spin_μB": 1, "structure_in_HSE06": "One N lies on a 4-fold site of C, with 3 C at 1.47 Å.", "relaxation_energy_eV": {"HSE06": 1.3, "DD-r²SCAN": 1.42, "HISS": 1.74, "r²SCAN": 1.11}, "phonon_energy_meV": {"HSE06": 87, "DD-r²SCAN": 88, "HISS": 88, "r²SCAN": 87}, "Huang_Rhys_factor": {"HSE06": 15.0, "DD-r²SCAN": 16.0, "HISS": 20.0, "r²SCAN": 13.0}}], "electron_capture": {"reaction": "N_C(+1) + e⁻ → N_C(0)", "centre": "attractive", "energy_released_eV": {"HSE06": 1.85, "DD-r²SCAN": 2.16, "HISS": 2.27, "r²SCAN": 1.55}, "barrier_rests_on_an_extended_curve_in": "HISS and r²SCAN", "barrier_on_the_curves_eV": {"HSE06": "not found, as the level stops moving", "DD-r²SCAN": "not found, as the level stops moving", "HISS": 0.0, "r²SCAN": 0.0}, "Marcus's_barrier_eV": {"HSE06": 0.05, "DD-r²SCAN": 0.11, "HISS": 0.06, "r²SCAN": 0.03}, "emitted_light_eV": {"HSE06": 0.55, "DD-r²SCAN": 0.73, "HISS": 0.53, "r²SCAN": 0.44}, "absorbed_light_that_frees_the_carrier_eV": {"HSE06": 3.22, "DD-r²SCAN": 3.51, "HISS": 3.78, "r²SCAN": 2.78}, "doubts_on_the_cross_section": "An attractive centre often captures much faster through its hydrogen-like states. A value over 8.8e-14 cm² passes what s-wave scattering allows at 300 K, so it only shows that the capture is very fast.", "direct_multiphonon_cross_section_at_300_K_cm²": {"HISS": 1.6e-13, "r²SCAN": 1.7e-13}, "in_HSE06": {"coupling_eV_per_u½Å": 0.08, "coupling_taken_at": "N_C(0)", "Sommerfeld_factor_at_300_K": 17.0}}, "hole_capture": {"reaction": "N_C(0) + h⁺ → N_C(+1)", "centre": "neutral", "energy_released_eV": {"HSE06": 3.44, "DD-r²SCAN": 3.43, "HISS": 3.75, "r²SCAN": 2.81}, "barrier_on_the_curves_eV": {"HSE06": "not found, as the level stops moving", "DD-r²SCAN": "not found, as the level stops moving", "HISS": "not found, as the level stops moving", "r²SCAN": "over 2.5"}, "Marcus's_barrier_eV": {"HSE06": 0.84, "DD-r²SCAN": 0.75, "HISS": 0.7, "r²SCAN": 0.58}, "emitted_light_eV": {"HSE06": 2.08, "DD-r²SCAN": 2.07, "HISS": 2.24, "r²SCAN": 1.58}, "its_width_at_0_K_eV": {"HSE06": 0.56, "DD-r²SCAN": 0.55, "HISS": 0.58, "r²SCAN": 0.53}, "absorbed_light_that_frees_the_carrier_eV": {"HSE06": 4.75, "DD-r²SCAN": 4.85, "HISS": 5.49, "r²SCAN": 3.91}, "direct_multiphonon_cross_section_at_300_K_cm²": {"r²SCAN": 1.2e-24}, "in_HSE06": {"coupling_eV_per_u½Å": 0.084, "coupling_taken_at": "N_C(0)", "Sommerfeld_factor_at_300_K": 1.0}}, "agreement_between_methods": {"the_level_lies": {"in the gap's upper half": "HSE06, DD-r²SCAN, HISS and r²SCAN"}, "the_electron's_capture_is": {"inverted": "HSE06, DD-r²SCAN, HISS and r²SCAN"}, "the_hole's_capture_is": {"inverted": "HSE06, DD-r²SCAN, HISS and r²SCAN"}, "range_of_λ_among_the_hybrids_as_percent_of_its_mean": 20}, "atoms_in_HSE06": {"orbital_that_takes_the_carrier": "By Löwdin's projections at x = 0.5 and one k-point, which can make like atoms differ, it has 46% on C4 (mostly p) and 24% on N1 (mostly p), and 3% on the half of the atoms that is furthest from the defect.", "bonds_and_near_distances_that_change_most_Å_from_+1_to_0": ["C4–N1 1.552 → 2.040", "C2–N1 1.552 → 1.468", "C3–N1 1.552 → 1.468", "C1–N1 1.552 → 1.468", "C5–C4 1.540 → 1.479", "C6–C4 1.540 → 1.479"], "columns": "atom | place at x = 0, in Å from the defect's middle | move to x = 1, in Å | moments at x = 0 and 1, in μB", "nearest_atoms": ["N1 | 0.00 0.00 0.00 | -0.14 -0.14 -0.14 | 0.00 0.18", "C1 | 0.90 -0.90 -0.90 | -0.06 -0.01 -0.01 | 0.00 0.01", "C2 | -0.90 -0.90 0.90 | -0.01 -0.01 -0.06 | 0.00 0.01", "C3 | -0.90 0.90 -0.90 | -0.01 -0.05 -0.01 | 0.00 0.01", "C4 | 0.90 0.90 0.90 | 0.15 0.15 0.15 | 0.00 0.46", "C5 | 1.78 1.78 -0.01 | 0.03 0.03 0.03 | 0.00 0.03", "C6 | 1.78 -0.01 1.78 | 0.03 0.03 0.03 | 0.00 0.03"]}, "curves_in_HSE06": {"columns": "x | Q in u½Å | the cell's energy in eV above its own minimum, of N_C(+1) | of N_C(0). Brackets mark a point that the curve leaves out, as one charge's electrons are changing their state there or before it, and a dash one that wasn't obtained.", "points": ["-0.75 | -1.07 | 2.670 | (3.786)", "-0.60 | -0.86 | 1.458 | (2.644)", "-0.43 | -0.62 | 0.644 | (1.885)", "-0.27 | -0.39 | 0.228 | (1.514)", "0.00 | 0.00 | 0.000 | (1.304)", "0.25 | 0.36 | 0.127 | 1.046", "0.50 | 0.72 | 0.434 | 0.497", "0.75 | 1.08 | 0.855 | 0.121", "1.00 | 1.43 | 1.362 | 0.000", "1.27 | 1.81 | 1.984 | 0.124", "1.59 | 2.28 | 2.865 | 0.577", "1.94 | 2.78 | 3.975 | 1.380", "2.32 | 3.32 | 5.398 | 2.585"]}, "host_crystal": {"primitive_cell_Å": ["0.0000 1.7799 -1.7799", "-1.7799 -1.7799 0.0000", "0.0000 1.7799 1.7799"], "supercell_matrix": [[-3, 0, 3], [-3, 0, -3], [-3, -6, -3]], "nearest_image_Å": 10.7, "means_over_directions_in_r²SCAN": {"optical_permittivity": 5.78, "static_permittivity": 5.78}, "masses_of_one_band_and_valley_in_HSE06": {"electron": {"density_of_states": 0.48, "harmonic_mean": 0.37}, "hole": {"density_of_states": 0.61, "harmonic_mean": 0.33}}}, "notes_on_the_results": {"notes_with_values_in_HSE06_unless_they_name_another_method": ["In HSE06 and DD-r²SCAN the level stops moving along the line before it reaches the conduction band. An excited state, which an extended curve may follow, or other motions could still take it there, so this doesn't show that electrons are captured slowly.", "In HSE06, DD-r²SCAN and HISS the level stops moving along the line before it reaches the valence band. An excited state, which an extended curve may follow, or other motions could still take it there, so this doesn't show that holes are captured slowly.", "In HSE06, DD-r²SCAN, HISS and r²SCAN the carrier changes its orbital on the defect between the minima. The curves keep to one orbital, so barriers beyond that change are less sure.", "In r²SCAN the bound on the hole's barrier holds only on this straight line. Two parabolas with the mean relaxation energy would cross at under half that height, so a bent path may be far lower."]}, "run_times": ["HSE06 relaxation and search for lower electronic states in our DFT code, 3 runs (216 atoms): 24 to 29 s each on one H100.", "HSE06 in our DFT code: both charges' relaxations, the points of both curves, and the searches for lower electronic states (216 atoms): 270 s on one H100.", "HSE06 relaxation of the perfect supercell, and band edges in the primitive cell, in our DFT code (216 atoms): 11 s on one H200.", "HSE06 electron–phonon couplings with the band edges in our DFT code (216 atoms): 146 s on one H100.", "DD-r²SCAN in our DFT code: both charges' relaxations, the points of both curves, and the searches for lower electronic states (216 atoms): 311 s on one H100.", "DD-r²SCAN relaxation of the perfect supercell, and band edges in the primitive cell, in our DFT code (216 atoms): 16 s on one H200.", "HISS in our DFT code: both charges' relaxations, the points of both curves, and the searches for lower electronic states (216 atoms): 323 s on one H100.", "HISS relaxation of the perfect supercell, and band edges in the primitive cell, in our DFT code (216 atoms): 32 s on one H200.", "r²SCAN in our DFT code: both charges' relaxations, the points of both curves, and the searches for lower electronic states (216 atoms): 1,468 s on 32 vCPUs (AMD EPYC 9755).", "r²SCAN relaxation of the perfect supercell, and band edges in the primitive cell, in our DFT code (216 atoms): 22 s on 32 vCPUs (AMD EPYC)."]}